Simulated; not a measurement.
{"formula": "Fe3OF5", "space_group": "Pm", "property": "magnetic ordering temperature, exchange couplings and magnons", "method": {"name": "r²SCAN+U (U = 2.5 eV on Fe) fit to collinear orders' energies, with a classical Monte Carlo", "program": "The DFT code and UppASD 6.0.2", "known_error": "On oxides and fluorides with a U it was mostly too low, and came within a quarter of the measured ordering temperature for 7 of 9 in our first test but only 1 of 11 in a second, where it gave 0.1 to 2 times the measured one, and it was far too high for a ferromagnetic iodide."}, "notes": ["These values belong to the calculated collinear order, which may well not be the real one, and another order would have others.", "The couplings are from the energies of collinear orders, with the relaxed crystal held. 27 runs were made, in cells of up to 36 atoms. The k-meshes have 48 to 84 points.", "The model leaves out anisotropy, which can hold a collinear order against a small gain.", "The Curie–Weiss temperature is much rougher than an ordering temperature, and can have the wrong sign where couplings compete.", "A coupling's neighbours are the number of such pairs that an atom of its first site has, on average.", "With a U the couplings and magnons may still be too strong. Classical spins order too low, which can hide that in the temperature.", "An element's sites are numbered as they come in the structure.", "The remaining notes are on the crystal's structure and ground state.", "In our tests on five chlorides and bromides, the gap in r²SCAN with a U was up to 1.5 eV too narrow. We have tested no fluoride, whose gap may be several eV too narrow.", "r²SCAN+U can choose the wrong magnetic order, or give one to a crystal that really has none."], "caution": "Some of these results are doubtful; see the notes after them.", "values": {"curie_temperature_K": null, "mean_field_temperature_K": null, "curie_weiss_temperature_K": -477, "model_keeps_the_order": false, "magnon_bandwidth_meV": null, "mean_spins_with_what_they_induce_μB": {"Fe1": 5.0, "Fe2": 4.0, "Fe3": 4.0, "Fe4": 5.0, "Fe5": 4.0, "Fe6": 4.0}, "chief_couplings": [{"pair": "Fe1–Fe1", "distance_Å": 3.15, "neighbours": 2, "spins": "parallel", "J_meV": -39.5}, {"pair": "Fe4–Fe4", "distance_Å": 3.15, "neighbours": 2, "spins": "parallel", "J_meV": -49.4}, {"pair": "Fe2–Fe4", "distance_Å": 3.41, "neighbours": 2, "spins": "opposed", "J_meV": -41.7}, {"pair": "Fe1–Fe5", "distance_Å": 3.45, "neighbours": 2, "spins": "opposed", "J_meV": -37.4}, {"pair": "Fe1–Fe5", "distance_Å": 3.95, "neighbours": 2, "spins": "opposed", "J_meV": -4.5}, {"pair": "Fe2–Fe6", "distance_Å": 3.7, "neighbours": 2, "spins": "opposed", "J_meV": -3.9}, {"pair": "Fe2–Fe6", "distance_Å": 3.7, "neighbours": 2, "spins": "opposed", "J_meV": -3.0}, {"pair": "Fe3–Fe4", "distance_Å": 3.71, "neighbours": 2, "spins": "opposed", "J_meV": -6.1}, {"pair": "Fe3–Fe4", "distance_Å": 3.71, "neighbours": 2, "spins": "opposed", "J_meV": -5.7}, {"pair": "Fe3–Fe5", "distance_Å": 3.72, "neighbours": 2, "spins": "opposed", "J_meV": -3.6}, {"pair": "Fe1–Fe6", "distance_Å": 3.72, "neighbours": 2, "spins": "opposed", "J_meV": -6.0}, {"pair": "Fe2–Fe5", "distance_Å": 3.75, "neighbours": 2, "spins": "opposed", "J_meV": -2.3}, {"pair": "Fe3–Fe6", "distance_Å": 3.76, "neighbours": 2, "spins": "opposed", "J_meV": -2.8}, {"pair": "Fe1–Fe4", "distance_Å": 3.86, "neighbours": 2, "spins": "opposed", "J_meV": -5.1}]}, "structure": {"cell": {"a": 6.7, "b": 3.146, "c": 10.58, "beta": 108.28}, "sites": [["Fe", "1a", 0, 0, 0], ["Fe", "1a", 0.297, 0, 0.6512], ["Fe", "1a", 0.6326, 0, 0.325], ["Fe", "1b", 0.144, 0.5, 0.3502], ["Fe", "1b", 0.4535, 0.5, 0.9896], ["Fe", "1b", 0.8027, 0.5, 0.6648], ["O", "1a", 0.1974, 0, 0.4568], ["O", "1b", 0.1641, 0.5, -0.0009], ["F", "1a", 0.0648, 0, 0.2003], ["F", "1a", 0.4105, 0, 0.8528], ["F", "1a", 0.546, 0, 0.1289], ["F", "1a", 0.7337, 0, 0.5229], ["F", "1a", 0.8626, 0, 0.805], ["F", "1b", 0.0974, 0.5, 0.6682], ["F", "1b", 0.4204, 0.5, 0.3196], ["F", "1b", 0.5074, 0.5, 0.6588], ["F", "1b", 0.7792, 0.5, 0.0008], ["F", "1b", 0.8396, 0.5, 0.3235]], "relaxed_in": "r²SCAN+U (U = 2.5 eV on Fe)", "starting_structure": "a calculated one from the Alexandria database"}, "ground_state": {"method": "r²SCAN+U", "program": "dft", "energy_above_hull_meV_per_atom": 27, "magnetic_order": "ferrimagnetic"}, "notes_on_the_results": {"notes": ["They are fitted to E = −Σ J e·e over pairs of unit vectors, so a positive J favours parallel spins. There are 18 couplings, out to 4.0 Å, which take in those of longer bonds. Of the couplings, 4 are too small to tell from none, and taken as none. The model lacks a coupling between spins two steps apart along a row of neighbours, at 6.3 Å, which no order in a merely doubled cell can show. The fit misses the energies by 0.59 meV per spin, where those energies span 81 meV per spin.", "All of one atom's couplings add up to: Fe1 +26.9, Fe2 +102, Fe3 +36.2, Fe4 +18.2, Fe5 +95.5, Fe6 +31.3 meV. In such a sum each counts as positive where it favours this order. In the model, parallel spins lie 81 meV per spin above this order, with the structure held.", "Cooled in UppASD, the model ends in a spiral or canted state, 4.4 meV per spin below this order. That gain is 14.6% of the cooled state's energy. In that state the Fe4–Fe4 pairs at 3.15 Å that are parallel in this order have a mean cosine of −0.34, and the Fe1–Fe1 pairs at 3.15 Å that are parallel in this order have a mean cosine of −0.17.", "In a classical Monte Carlo (UppASD) the cooled state orders at 86 K, against 383 K in mean field. Since that state isn't the collinear order that was calculated, neither of its temperatures is given as a value. Many other orders have almost the same energy, and the order in which the simulated sample began may only be frozen in, so the Monte Carlo's figure is an upper bound.", "With the same couplings, quantum spins that all had one S would have mean-field and Curie–Weiss temperatures (S + 1)/S times as large as these classical ones. But the model's moments differ in size, and if the real spins do too, no such factor holds.", "The remaining notes are on the crystal's structure and ground state.", "Another structure of this formula, one from the Materials Project in space group C2/m, lies 13 meV per atom below the crystal.", "Its opposed Fe moments are equal, as in an antiferromagnet, and it counts as ferrimagnetic only because no symmetry relates their sites.", "In rougher runs, whose k-points may differ, another magnetic order lies only 3.2 meV per Fe above the one that is given, and has a gap in r²SCAN+U that is about 0.4 eV wider."]}, "run_times": {"this_property": ["r²SCAN+U single point, 27 runs (spin-polarised): from 12 s (18 atoms, 84 k-points) to 2.2 min (36 atoms, 48 k-points) on 16 vCPUs, summing to 23 min.", "UppASD, classical Heisenberg Monte Carlo temperature scan with the model's ground state (6 spins and 26 couplings per cell, supercells of some thousands of spins): 55 s on 16 vCPUs (AMD EPYC).", "Together these used 6.5 vCPU-hours."]}}